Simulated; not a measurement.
{"formula": "Hf5Sn3", "space_group": "P6_3/mcm", "property": "relaxed structure and ground state", "method": {"name": "vdW-DF3-opt2", "program": "VASP 6.6.1", "in_general": "The crystal is relaxed with density functional theory in VASP, a plane-wave PAW code, using vdW-DF3-opt2, a nonlocal van der Waals functional, with spin. DFT starts from a learned potential's guess (PET-MAD or PET-OMat) where that lies near the starting structure, and from the starting structure too where the guess goes far. A few collinear magnetic orders are tried wherever a moment survives, and the relaxation keeps the starting symmetry unless such an order lowers it. All this is at 0 K, for perfectly ordered crystals, without zero-point energy, spin–orbit coupling or a Hubbard U. VASP gives the energies, forces and stresses, and our own optimiser moves the atoms and the cell, with the stress corrected for the finite cutoff."}, "values": {"volume_Å3_per_atom": 21.58, "density_g_per_cm3": 12.01, "formation_energy_eV_per_atom": -0.395, "band_gap_eV": 0.0, "magnetic_order": "none"}, "structure": {"cell": {"a": 8.38, "c": 5.677}, "sites": [["Hf", "4d", "1/3", "2/3", 0], ["Hf", "6g", 0.2439, 0, 0.25], ["Sn", "6g", 0.6071, 0, 0.25]], "relaxed_in": "vdW-DF3-opt2", "starting_structure": "a measured one from the Crystallography Open Database", "before_relaxation": {"space_group": "P6_3/mcm", "cell": {"a": 8.376, "c": 5.737}, "sites": [["Hf", "4d", "1/3", "2/3", 0], ["Hf", "6g", 0.24, 0, 0.25], ["Sn", "6g", 0.615, 0, 0.25]]}}, "measured": ["Measured at an unlisted temperature: a = 8.376 Å and c = 5.737 Å (Monatshefte für Chemie 91, 1174, 1960; COD 1523285). The relaxed volume is 0.9% smaller. In the measured cell, the relaxed fractional coordinates put every atom within 0.07 Å of its measured place."], "notes_on_the_results": {"notes": ["Relaxed Hf₅Sn₃: space group P6_3/mcm, 16 atoms in the primitive cell, 21.58 Å³ per atom, 12.01 g/cm³", "Neighbours: Hf1 has 8 Hf (2 at 2.84 and 6 at 3.53 Å) and 6 Sn at 2.94 Å. Hf2 has 5 Sn (2 at 2.88, 1 at 3.04 and 2 at 3.10 Å) and 10 Hf (4 at 3.50, 4 at 3.53 and 2 at 3.54 Å). Sn has 9 Hf at 2.88 to 3.10 Å and 2 Sn at 3.36 Å.", "Formation energy: −0.395 eV per atom, from hcp Hf (space group P6_3/mmc) and white Sn (space group I4_1/amd; vdW-DF3-opt2 puts this form 13 meV per atom lower than grey Sn).", "Magnetism: no moments. No lower state came from starting with parallel spins.", "Band gap (vdW-DF3-opt2): none, so it is a metal. The density of states at the Fermi level, averaged over about 0.1 eV, is 0.50 per eV per atom."]}, "run_times": {"this_calculation": ["VASP, vdW-DF3-opt2 single point, 4 runs (16 atoms): from 2.2 min (36 k-points, spin-polarised, light settings) to 34 min (96 k-points, spin-polarised, light settings) on 32 vCPUs, summing to 44 min.", "The learned potential PET-OMat, finite-difference Hessian to precondition DFT's relaxation, 2 runs (16 atoms): 8 to 10 s each on 4 vCPUs.", "VASP, vdW-DF3-opt2 relaxation, 2 runs (16 atoms, 3 steps): 6.2 min (96 k-points) and 10 min (175 k-points) on 32 vCPUs (AMD EPYC).", "VASP, vdW-DF3-opt2 single point with band energies (16 atoms, 175 k-points, bands at 68 k-points): 5.8 min on 32 vCPUs (AMD EPYC).", "Together these used 35 vCPU-hours."]}}